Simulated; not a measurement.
{"formula": "PbHgO", "space_group": "P4/nmm", "property": "plasma frequency and Fermi velocity", "method": {"name": "r²SCAN+rVV10", "program": "The DFT code and BoltzTraP2 26.3.1", "known_error": "In our tests on 28 metals, its plasma frequencies missed the measured ones by 13% in the median and were mostly too high, most of all in the magnets Fe and FeSn, at 1.7 and 2.6 times the measured."}, "notes": ["BoltzTraP2 interpolated the bands from 936 irreducible k-points. The sums over the Fermi surface are at 300 K, without spin–orbit coupling. The plasma frequency is Drude's, unscreened. All electrons are taken to have one mean free path λ, which isn't calculated. Correlations that make electrons heavier are left out."], "caution": "Some of these results are doubtful; see the notes after them.", "values": {"plasma_frequency_eV": 0.75, "rms_fermi_velocity_1e5_m_per_s": 3.05, "resistivity_times_mean_free_path_1e-16_ohm_m2": 338, "lowest_plasma_frequency_eV": 0.51, "highest_plasma_frequency_eV": 0.84, "resistivity_times_mean_free_path_along_best_axis_1e-16_ohm_m2": 304, "resistivity_times_mean_free_path_along_worst_axis_1e-16_ohm_m2": 436}, "structure": {"origin_choice": 2, "cell": {"a": 3.976, "c": 8.625}, "sites": [["Pb", "2c", 0.25, 0.25, 0.1377], ["Hg", "2c", 0.25, 0.25, 0.5946], ["O", "2a", 0.75, 0.25, 0]], "relaxed_in": "r²SCAN+rVV10", "starting_structure": "a calculated one from the Alexandria database"}, "ground_state": {"method": "r²SCAN+rVV10", "program": "dft", "energy_above_hull_meV_per_atom": 30, "magnetic_order": "none"}, "notes_on_the_results": {"notes": ["The plasma frequency is 0.84 eV in the ab plane and 0.51 along c, with a root mean square of 0.75. On their own k-mesh, these sums have 0.052 states per eV and atom at the Fermi level.", "The resistivity times λ is 304 × 10⁻¹⁶ Ω m² in the ab plane and 436 along c, with a harmonic mean of 338.", "In this method it has few carriers, whose number rests on a slight overlap of the bands, so these figures are only rough.", "The remaining notes are on the crystal's structure and ground state.", "The crystal's strongest bonds, judged by their lengths, formed layers before its relaxation, and now form a three-dimensional network.", "The ground state's bands, in r²SCAN+rVV10, touch or overlap only slightly, and that functional can close a real gap."]}, "run_times": {"this_property": ["r²SCAN+rVV10 single point with band energies, 2 runs (6 atoms, 294 k-points): 16 s (bands at 72 k-points) and 19 s (bands at 147 k-points) on 4 vCPUs (Intel Xeon).", "r²SCAN+rVV10 single point with band energies, 5 runs (6 atoms, 294 k-points): from 6 s (bands at 320 k-points) to 10 s (bands at 936 k-points) on 16 vCPUs, summing to 37 s.", "BoltzTraP2, band interpolation and Boltzmann transport, 4 runs (6 atoms, 3 bands): from 3 s (72 irreducible k-points) to 7 s (936 irreducible k-points) on 4 vCPUs (AMD EPYC), summing to 18 s.", "Together these used 13 vCPU-minutes."]}}